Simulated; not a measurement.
{"formula": "MnAgZn2", "space_group": "P4/mmm", "property": "orbital make-up of the electronic states", "method": {"name": "r²SCAN, with Löwdin's projections of the states", "program": "our DFT code", "known_error": "In our tests on 61 crystals, our DFT code and VASP agreed within 0.05 eV on a centre and 1 point on a share nine times in ten, but another choice of orbitals often changes a share by 10 to 60% of itself, and typically moves a centre by 0.1 eV, or by 0.3 for an early metal's d and 0.7 for a metal's p."}, "notes": ["Our DFT code projects the states on free atoms' orbitals, made orthogonal by Löwdin's method, and our own script averages over energy, so counts and shares are approximate.", "A shell's centre is the mean energy of the middle 80% of its filled states, over all its element's atoms, and its marks are the means around their 10% and 90% points. Its count includes its share of the bonds, so a formally empty shell has one too.", "In our tests against measurement (in arXiv:1505.05245 and arXiv:2007.11150), r²SCAN put the d states of Zn and Cd 1.6 to 3.2 eV too high.", "Energies are from the Fermi level, and states are counted down to −12 eV, or −17 for Zn 3d. A shell may have gaps between its marks, so its centre is a mean and needn't be a level. Weight in a distant band can pull a mark far out, and the centre too.", "Densities of states are of both spins, and are converged to about 5%, except beside narrow peaks and in dips. Those at the Fermi level are averaged over about 0.1 eV, so beside a steep edge they take in its tail.", "The remaining notes are on the crystal's structure and ground state.", "r²SCAN can give a metal moments that are too large, or that the real one lacks, and can choose the wrong order."], "caution": "Some of these results are doubtful; see the notes after them.", "values": {"filled_shells": {"Mn 3d": {"electrons_per_atom": 5.7, "centre_eV": -3.12, "lower_mark_eV": -4.7, "upper_mark_eV": -1.3}, "Ag 4d": {"electrons_per_atom": 9.9, "centre_eV": -5.3, "lower_mark_eV": -6.8, "upper_mark_eV": -4.2}, "Zn 3d": {"electrons_per_atom": 10.0, "centre_eV": -7.66, "lower_mark_eV": -8.0, "upper_mark_eV": -7.0}}, "states_at_the_fermi_level_per_eV_per_atom": 0.36, "mean_states_per_eV_per_atom_in_ranges_from_the_fermi_level": {"−1.5 to 0 eV": 0.37, "−0.3 to 0 eV": 0.35, "0 to 0.3 eV": 0.47, "0 to 1.5 eV": 0.38}, "shares_at_the_fermi_level_percent": {"Mn 3d": 35, "Ag 4d": 2, "Zn 3d": 1, "the rest": 61}, "states_at_the_fermi_level_per_eV_per_atom_of_its_element": {"Mn 3d": 0.51, "Ag 4d": 0.036, "Zn 3d": 0.008}}, "structure": {"cell": {"a": 2.85, "c": 7.378}, "sites": [["Mn", "1a", 0, 0, 0], ["Ag", "1b", 0, 0, 0.5], ["Zn", "2h", 0.5, 0.5, 0.2428]], "relaxed_in": "r²SCAN", "starting_structure": "a calculated one from the Alexandria database"}, "ground_state": {"method": "r²SCAN", "program": "our DFT code", "energy_above_hull_meV_per_atom": 25, "magnetic_order": "antiferromagnetic"}, "notes_on_the_results": {"notes": ["Within 1.5 eV of the Fermi level the density of states, per eV and atom and averaged over about 0.1 eV, is highest (0.55) at +0.25 eV. Within 1.5 eV of the Fermi level it is lowest (0.21) at +1.40 eV.", "The rest of the states lies in shells that aren't named, such as most elements' outer s, or in no orbital, as between the atoms. At the Fermi level it is so large that the named shells are a poor description. Most metals' empty p shells aren't projected on, so their neighbours' counts and shares take in part of that weight."]}, "run_times": {"this_property": ["Our DFT code, r²SCAN single point with density of states (8 atoms, 432 k-points, 2,645-point k-mesh for the density of states, spin-polarised): 18 s on 16 vCPUs (Intel Xeon)."]}}